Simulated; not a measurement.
{"formula": "Ta5W3", "space_group": "Cmmm", "property": "Bader charges", "method": {"name": "r²SCAN, with Bader's analysis of the density", "program": "our DFT code", "known_error": "In our tests on over 100 crystals, our DFT code's and VASP's mean charges of an element differed by 0.01 e in the median, and by about 0.3 e at most, in perchlorates, where our DFT code's match a calculation with all the electrons."}, "notes": ["Sites are numbered by element in the order of the structure's list, and are given only where an element's atoms differ by 0.05 e or more.", "A Bader charge is not an oxidation state: in a salt it's usually smaller, and in an alloy it also counts how the atoms share the space.", "Our own script averages the atoms' charges, and gives any maximum of the density on a bond between two like atoms of a non-metal or metalloid to those atoms.", "Electrons between the atoms, as in an electride, count as an atom's unless the density has a maximum there.", "The values leave out spin–orbit coupling."], "structure": {"cell": {"a": 6.493, "b": 9.155, "c": 4.596}, "sites": [["Ta", "2a", 0, 0, 0], ["Ta", "4e", 0.25, 0.25, 0], ["Ta", "4h", 0.2545, 0, 0.5], ["W", "2b", 0.5, 0, 0], ["W", "4j", 0, 0.2479, 0.5]], "relaxed_in": "r²SCAN", "starting_structure": "a calculated one from the Alexandria database"}, "values": {"mean_charges_e": {"Ta": 0.47, "W": -0.79}, "charges_of_unlike_sites_e": {"Ta1": 0.2, "Ta2": 0.54, "Ta3": 0.55}, "mean_basin_volumes_Å3": {"Ta": 15.6, "W": 19.5}}, "ground_state": {"method": "r²SCAN", "program": "our DFT code", "energy_above_hull_meV_per_atom": 20, "magnetic_order": "none"}, "notes_on_the_results": {"notes": ["The remaining notes are on the crystal's structure and ground state.", "Another structure of this formula, one from OQMD in space group P4/mmm, lies 18 meV per atom below the crystal."]}, "run_times": {"this_property": ["Our DFT code, r²SCAN single point with Bader charges (8 atoms, 672 k-points): 63 s on 4 vCPUs (Intel Xeon)."]}}